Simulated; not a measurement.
{"material": "amorphous Si₃₉La₃₁Zr₃₀ oxide", "family": "amorphous high-κ oxides", "design": {"base": "Zr", "second": "La", "second_percent": 31, "third": "Si", "third_percent": 39, "fourth": null, "fourth_percent": 0, "nitrogen": 0}, "nominal_atomic_percent": {"La": 10.9, "O": 64.85, "Si": 13.71, "Zr": 10.54}, "method": "One cell of this glass, which learned potentials quenched from the melt and DFT then relaxed. One cell's values scatter about the glass's. Springs kept the hot anions from pairing. So fast a quench leaves more disorder than a real glass has, and the composition may really crystallise or unmix. VASP then calculated the cells in r²SCAN+rVV10 at one k-point, without spin. A cell counts as relaxed if no force is over 0.15 eV/Å. A learned potential proposes how the ions follow a strain or a field, and directions in which it slides are pinned. That can leave one cell's modulus a fifth too high. The moduli are Voigt's averages, an upper bound. Neighbours are counted within 1.32 times the cation's usual distance to its three nearest anions, and their means are over the cations. The mean bond length averages each kind of bond's median. The formation energy is from the elements' crystals and molecules, whose runs had their own cutoff and k-meshes, with no correction. The electrons' responses are plain r²SCAN's. The spectrum is of independent electrons on a finer mesh, with the empty bands raised by HSE06's shift. Tauc's line is fitted where α is 30,000 to 200,000 per cm, and no gap is given where it ends well below the cells' lowest transitions. The index is at 633 nm, from ε∞ in a finite field, with that spectrum's dispersion.", "check_against_measurements": {"summary": "Against measurements on dense films and bulk glasses of oxides and oxynitrides, this method's mean error, and its root-mean-square error in a change, were: density 1% low and 5% (45 cases); Young's modulus 18% low and 21% (29 cases); index 1% high and 3% (34 cases); dielectric constant κ 3% low and 37% (76 cases); Tauc gap 13% low and 23% (31 cases, and 1 with no value). Over amorphous materials of all sorts, they were 1% high and 2% for 50 bond lengths, and 1% high and 13% for 53 coordination numbers. No formation energy or thermal conductivity was compared.", "properties": {"density": {"bar": "met", "least_change_taken_as_resolved": "12%"}, "Young's modulus": {"bar": "missed, with an error in a change of 21% (23% among films), against a bar of 11% and 64% for predicting no change", "least_change_taken_as_resolved": "26%"}, "refractive index": {"bar": "missed, with an error in a change of 4.1% among films, against a bar of 3.5% and 19% for predicting no change", "least_change_taken_as_resolved": "7%"}, "dielectric constant κ": {"bar": "missed, with an error in a change of 37% (45% among films), against a bar of 15% and 90% for predicting no change", "least_change_taken_as_resolved": "57%"}, "Tauc gap": {"bar": "missed, with an error in a change of 23%, against a bar of 9% and 39% for predicting no change", "least_change_taken_as_resolved": "26%"}, "mean bond length": {"bar": "missed, with an error in a change of 2.7% among films, against a bar of 2% and 22% for predicting no change", "least_change_taken_as_resolved": "4%"}, "mean coordination number": {"bar": "missed, with an error in a change of 13% (15% among films), against a bar of 10% and 69% for predicting no change", "least_change_taken_as_resolved": "17%"}}}, "known_limit": "In the comparison with measurements, five of nine films with much La or Zr had a calculated κ of 1.6 to 1.8 times the measured one, though two of LaLuO₃ had a third too little. So a rise in κ that comes from adding either may not be real.", "atoms_in_the_cell": {"La": 10, "O": 63, "Si": 13, "Zr": 11}, "density_g_per_cm3": 4.721, "youngs_modulus_gpa": 93.714, "mean_coordination": 5.618, "mean_bond_length_angstrom": 2.139, "formation_energy_ev_per_atom": -3.438, "static_dielectric_constant": 16.09, "refractive_index": 1.907, "tauc_gap_ev": 5.387, "bulk_modulus_gpa": 81.688, "shear_modulus_gpa": 35.801, "electronic_dielectric_constant": 3.546, "hse06_gap_between_levels_at_gamma_ev": 4.817, "failures": [], "structure_from_the_learned_potential": {"cubic_cell_side_angstrom": 10.981, "positions_angstrom": {"La": [[2.808, 6.941, 7.598], [6.008, 8.696, 9.276], [2.942, 0.216, 4.137], [7.245, 4.755, 4.658], [8.793, 1.939, 7.662], [1.678, 6.136, 3.491], [9.865, 8.46, 8.925], [10.614, 2.56, 4.432], [5.969, 9.297, 2.533], [3.987, 3.242, 6.373]], "O": [[2.921, 7.377, 1.17], [8.934, 4.864, 1.34], [7.766, 8.667, 7.604], [4.334, 1.003, 5.633], [10.657, 2.898, 1.836], [8.219, 3.872, 8.552], [2.736, 2.455, 2.447], [1.326, 9.895, 5.639], [4.977, 1.562, 0.375], [7.251, 9.842, 4.578], [4.7, 6.925, 2.977], [3.412, 6.751, 5.297], [7.16, 6.117, 9.512], [1.868, 6.493, 9.82], [9.223, 3.881, 5.85], [8.448, 1.181, 4.792], [9.461, 7.148, 0.19], [2.582, 1.288, 10.302], [10.84, 0.508, 0.549], [4.87, 10.714, 9.001], [3.47, 4.205, 4.256], [8.133, 9.196, 10.748], [8.117, 3.018, 2.887], [6.226, 2.882, 5.497], [5.317, 4.275, 10.394], [1.829, 0.342, 7.762], [1.828, 2.232, 5.904], [9.619, 9.272, 1.882], [5.022, 2.23, 8.437], [3.363, 9.137, 7.118], [9.761, 9.192, 4.97], [5.382, 6.596, 0.46], [2.42, 10.86, 1.56], [6.885, 5.511, 6.873], [6.022, 7.45, 5.056], [4.766, 6.634, 8.943], [3.08, 4.076, 8.488], [0.38, 4.714, 4.555], [3.153, 8.871, 10.037], [3.519, 4.955, 1.759], [8.803, 6.573, 5.043], [9.607, 10.862, 9.107], [0.333, 6.032, 1.702], [7.572, 7.73, 2.075], [5.366, 9.693, 0.432], [0.938, 8.748, 7.962], [7.162, 0.881, 9.64], [1.982, 3.588, 10.89], [0.906, 5.421, 7.417], [7.779, 0.154, 1.933], [4.133, 9.132, 4.135], [9.235, 6.28, 7.846], [10.929, 0.294, 3.309], [0.509, 2.64, 8.333], [6.701, 0.578, 7.185], [10.522, 4.958, 10.295], [5.525, 0.702, 3.202], [1.028, 8.729, 3.379], [8.359, 2.304, 0.486], [0.55, 7.299, 5.457], [0.817, 8.631, 0.127], [5.387, 3.391, 2.593], [10.587, 1.157, 6.436]], "Si": [[5.921, 0.893, 8.585], [9.075, 3.271, 1.594], [0.98, 1.599, 7.157], [5.635, 5.775, 10.007], [4.186, 6.417, 1.527], [1.919, 9.802, 7.22], [2.152, 7.784, 10.729], [4.5, 7.6, 4.525], [8.639, 8.257, 1.049], [10.152, 5.722, 0.673], [0.367, 8.787, 4.879], [3.809, 3.671, 2.793], [7.872, 5.379, 8.149]], "Zr": [[1.376, 1.954, 0.911], [7.815, 8.173, 5.698], [10.334, 5.595, 6.091], [3.858, 2.965, 10.003], [1.072, 4.452, 9.174], [3.759, 10.698, 10.822], [8.986, 10.676, 3.627], [0.584, 9.893, 1.697], [6.314, 0.939, 5.179], [8.792, 0.3, 10.817], [6.419, 1.847, 1.753]]}}, "structure_relaxed_by_dft": {"cubic_cell_side_angstrom": 10.982, "positions_angstrom": {"La": [[2.81, 6.917, 7.6], [5.987, 8.698, 9.276], [2.904, 0.216, 4.13], [7.239, 4.727, 4.661], [8.743, 1.953, 7.563], [1.679, 6.153, 3.469], [9.869, 8.462, 8.935], [10.598, 2.566, 4.411], [5.958, 9.311, 2.523], [3.985, 3.204, 6.38]], "O": [[2.906, 7.371, 1.182], [8.908, 4.876, 1.326], [7.757, 8.655, 7.609], [4.324, 0.98, 5.628], [10.683, 2.929, 1.804], [8.261, 3.862, 8.576], [2.765, 2.477, 2.446], [1.341, 9.887, 5.657], [4.946, 1.568, 0.378], [7.251, 9.839, 4.566], [4.704, 6.951, 2.98], [3.389, 6.774, 5.287], [7.183, 6.121, 9.512], [1.872, 6.474, 9.831], [9.234, 3.878, 5.852], [8.44, 1.155, 4.838], [9.441, 7.16, 0.174], [2.581, 1.307, 10.294], [10.832, 0.515, 0.556], [4.841, 10.714, 9.003], [3.554, 4.205, 4.277], [8.146, 9.227, 10.757], [8.241, 3.034, 2.982], [6.246, 2.838, 5.52], [5.349, 4.268, 10.401], [1.82, 0.326, 7.779], [1.831, 2.18, 5.877], [9.626, 9.248, 1.915], [5.011, 2.227, 8.44], [3.388, 9.119, 7.147], [9.771, 9.199, 4.976], [5.382, 6.606, 0.453], [2.408, 10.881, 1.556], [6.882, 5.454, 6.888], [6.009, 7.466, 5.088], [4.782, 6.626, 8.942], [3.098, 4.114, 8.479], [0.413, 4.711, 4.558], [3.148, 8.855, 10.04], [3.543, 4.962, 1.77], [8.793, 6.56, 5.033], [9.593, 10.87, 9.101], [0.301, 6.067, 1.705], [7.538, 7.738, 2.055], [5.356, 9.712, 0.429], [0.945, 8.723, 7.965], [7.129, 0.888, 9.663], [1.988, 3.603, 10.889], [0.901, 5.442, 7.419], [7.781, 0.152, 1.941], [4.131, 9.155, 4.138], [9.238, 6.282, 7.823], [10.933, 0.303, 3.312], [0.541, 2.647, 8.309], [6.669, 0.544, 7.187], [10.519, 4.966, 10.293], [5.511, 0.699, 3.186], [1.053, 8.763, 3.382], [8.324, 2.318, 0.543], [0.545, 7.297, 5.44], [0.8, 8.625, 0.117], [5.44, 3.402, 2.584], [10.577, 1.146, 6.426]], "Si": [[5.904, 0.884, 8.59], [9.089, 3.292, 1.618], [0.974, 1.577, 7.147], [5.66, 5.773, 10.011], [4.196, 6.434, 1.53], [1.939, 9.784, 7.239], [2.142, 7.773, 10.734], [4.495, 7.619, 4.533], [8.631, 8.27, 1.051], [10.13, 5.736, 0.665], [0.377, 8.796, 4.879], [3.852, 3.679, 2.799], [7.89, 5.366, 8.158]], "Zr": [[1.389, 1.959, 0.913], [7.82, 8.173, 5.698], [10.35, 5.602, 6.073], [3.857, 2.996, 10.002], [1.065, 4.456, 9.17], [3.729, 10.694, 10.808], [8.983, 10.683, 3.634], [0.58, 9.894, 1.687], [6.295, 0.89, 5.167], [8.786, 0.326, 10.8], [6.403, 1.839, 1.714]]}}, "run_times": ["melt and quench on the learned potential PET-MAD-S 1.6 (with VASP's single points, to correct its pressure), 6 runs (97 to 102 atoms): 5,049 to 6,894 s each on 4 vCPUs (AMD EPYC, Intel Xeon).", "r²SCAN+rVV10 relaxation in VASP, 6 runs (97 to 102 atoms): 320 to 1,469 s each on 16 vCPUs (AMD EPYC, Intel Xeon).", "r²SCAN response to a field in VASP, 4 runs (97 to 102 atoms): 1,616 to 4,037 s each on 16 vCPUs (AMD EPYC, Intel Xeon).", "r²SCAN+rVV10 force constants in VASP, 4 runs (97 to 102 atoms): 636 to 1,105 s each on 16 vCPUs (AMD EPYC, Intel Xeon).", "r²SCAN+rVV10 elastic constants in VASP, 6 runs (97 to 102 atoms): 1,163 to 1,985 s each on 16 vCPUs (AMD EPYC, Intel Xeon).", "HSE06 levels in VASP, 4 runs (97 to 102 atoms): 205 to 493 s each on 16 vCPUs (AMD EPYC, Intel Xeon).", "r²SCAN optical spectrum in VASP, 4 runs (97 to 102 atoms): 946 to 1,634 s each on 16 vCPUs (AMD EPYC, Intel Xeon).", "r²SCAN response to a field in VASP (again, by damped steps, as the Born charges had missed their sum rule), 2 runs (97 to 102 atoms): 2,714 to 3,364 s each on 16 vCPUs (AMD EPYC)."]}